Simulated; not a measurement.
{"formula": "Ag2B2SeS3", "space_group": "C2", "property": "point defect", "of": {"defect": "Se on S's site", "site": ["S", "2b", 0, 0.296, 0.5]}, "method": {"name": "r²SCAN supercell at one k-point, searched from several starting structures in PBEsol, corrected for its size, and set against HSE06's band edges", "program": "VASP 6.6.1, with our DFT code for the band edges and the permittivity, and pydefect 0.10.1 for the correction"}, "notes": ["The remaining notes are on the crystal's structure and ground state.", "r²SCAN puts Cu's and Ag's filled d levels too high, so such a compound's gap is typically 0.6 to 1.1 eV too narrow, and can close."], "caution": "Some of these results are doubtful; see the notes after them.", "values": {"host_band_gap_eV": 2.75, "stable_charges": [0, -1], "transition_levels": [{"charges": "0/-1", "above_valence_band_eV": 2.73, "below_conduction_band_eV": 0.02}], "formation_energy_with_fermi_level_at_valence_band_top_eV": {"0": -0.05, "-1": 2.68, "-2": 5.49}, "formation_energy_with_fermi_level_in_mid_gap_eV": -0.05, "growth_for_these_energies": {"favours_the_defect": "most", "chemical_potentials_from_elements_at_0_K_eV": {"Se": -0.11, "S": -0.58}, "in_equilibrium_with": ["the phases into which the crystal would decompose, in its place", "solid Ag₂Se from the Materials Project", "solid B₂S₃ from our own calculations", "solid BS from our own calculations", "solid Ag₈BSe₆ (structure by analogy)"]}, "opposite_growth": {"chemical_potentials_from_elements_at_0_K_eV": {"Se": -0.17, "S": -0.25}, "in_equilibrium_with": ["the phases into which the crystal would decompose, in its place", "solid Ag₂Se from the Materials Project", "solid B₂S₃ from our own calculations", "solid AgBS₂ (structure by analogy)"], "adds_to_formation_energy_eV": 0.4}, "unpaired_electrons": {"0": 0, "-1": 1}}, "structure": {"cell": {"a": 10.075, "b": 5.472, "c": 5.699, "beta": 121.21}, "sites": [["Ag", "4c", 0.1391, 0, 0.8991], ["B", "4c", 0.1289, 0.463, 0.3893], ["Se", "2a", 0, 0.6348, 0], ["S", "2b", 0, 0.296, 0.5], ["S", "4c", 0.2593, 0.2235, 0.3529]], "relaxed_in": "r²SCAN", "starting_structure": "a guess, made by putting other elements into a known structure and scaling its cell"}, "ground_state": {"method": "r²SCAN", "program": "our DFT code", "energy_above_hull_meV_per_atom": 83, "magnetic_order": "none"}, "notes_on_the_results": {"notes": ["Charges from +2 to −2 were calculated, in a supercell of 48 atoms whose images lie 9.8 Å apart. There, at one mean-value k-point, away from Γ, VASP relaxed 20 defect structures with PBEsol, and then, with r²SCAN, the best at each charge that the defect held. A relaxation stops, often at its first step in the second functional, once it is predicted to gain under 4 meV more in the first or 8 meV in the second, and that gain is counted. One that runs out of steps may have up to 50 meV left. The size correction (after Kumagai and Oba) uses a static permittivity of 9.3 to 10.5 by axis. Of two sites it is on the one that is lowest at a charge of 0, by 0.02 eV in PBEsol. Its other charges were started only there, and on another site its levels may differ.", "Aligned by the mean electrostatic potential, HSE06's valence-band top lies 0.46 eV below r²SCAN's, and its conduction-band bottom 0.12 eV above r²SCAN's, whose gap is 2.17 eV with the supercell's settings. Unless it is said below, a deep level stays put while those edges move, so its depth changes by that edge's shift.", "At a charge of 0, it has 2 B at 2.09 Å and 2 Ag at 2.60 Å, where S had 2 B at 1.94 Å and 2 Ag at 2.54 Å. At a charge of −1, with one unpaired electron and 52% of the atoms' spin on one B, it has 2 B at 2.10 Å and 2 Ag at 2.57 to 2.63 Å, where S had 2 B at 1.94 Å and 2 Ag at 2.54 Å.", "At a charge of −2 it or the atoms near it can rearrange, but the best such structure that was found misses being stable by 0.07 eV where it comes nearest: it has 1 B at 2.00 Å and 2 Ag at 2.55 Å, where S had 2 B at 1.94 Å and 2 Ag at 2.54 Å (of which 1 B is now 3.26 Å away), and one B atom has moved 1.3 Å away from the defect's site.", "These energies put the crystal 83 meV per atom above its competing phases of other formulas, so it is taken as level with them, which narrows the chemical potentials' range or fixes them.", "At a charge of −1 and −2 at least one starting structure didn't settle, or rearranged the whole cell, and is left out.", "With the Fermi level less than 0.07 eV below the conduction-band bottom its energy is below zero, so it would form until it had pushed the Fermi level back. No growth is in equilibrium with so unstable a crystal. Its own atoms' chemical potentials are on average 0.08 eV higher than those that are used, and one element's may be many times that, which would shift the formation energies, but not the levels. When neutral it costs about nothing, so it mixes freely with the host.", "The level (0/−1) lies inside r²SCAN's own conduction band, and would leave the gap if it moved with that edge to HSE06's. The level (0/−1) lies so near the conduction-band bottom that the charge −1 may not be stable. An electron that might trap itself beside it wasn't sought. Only the nearest neighbours are listed, so longer bonds may be left out. HSE06 often makes so wide a gap too narrow, by a few tenths of an eV or, in the widest, by over 2 eV, so levels may lie further from one edge or both than is given, and one just inside the true gap may be missed. The edges' error also passes into the formation energies of charged states, and of those with a shallow or localised carrier."], "on_the_method": {"known_error": "This sort of defect wasn't checked systematically, but donors' levels deeper than 0.1 eV were 0.4 eV from measured ones on average, and anion vacancies' 0.6 eV; formation energies were 0.5 eV off for Schottky and Frenkel pairs, nearly all in halides, and a like calculation of neutral oxygen vacancies was 0.8 eV off."}}, "run_times": {"this_property": ["Our DFT code, r²SCAN single point (8 atoms, 72 k-points): 8 s on 4 vCPUs (Intel Xeon).", "Our DFT code, HSE06 single point with band energies (8 atoms, 75 k-points, bands at 6 k-points): 50 s on 16 vCPUs (Intel Xeon).", "Our DFT code, r²SCAN single point with band energies (8 atoms, 135 k-points, bands at 4 k-points): 12 s on 4 vCPUs (Intel Xeon).", "Our DFT code, r²SCAN DFPT Γ-point phonons, permittivity and Born charges with their ground state (8 atoms, 120 k-points, further k-points of its own for the field's response): 37 s on 16 vCPUs (AMD EPYC).", "pydefect, finite-size charge corrections, 17 runs: 2 s each on 4 vCPUs, summing to 34 s.", "Its runs, timed or not, include those on the perfect crystal, and any on an element, but not those behind its hull of competing phases."]}}